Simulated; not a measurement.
{"formula": "Ba2Sr3Sb3", "space_group": "P6_3/mcm", "property": "band gap", "method": {"name": "HSE06, without phonons or spin–orbit coupling", "program": "dft", "known_error": "In our tests HSE06 closed several narrow gaps, of up to 0.3 eV, and an optical one of 0.75 eV. A zero can also be false where the real crystal has a lower symmetry."}, "caution": "The crystal's structure or ground state is in some doubt; see the notes after the results.", "values": {"band_gap_eV": 0.0}, "structure": {"cell": {"a": 9.742, "c": 7.618}, "sites": [["Ba", "4d", "1/3", "2/3", 0], ["Sr", "6g", 0.2542, 0, 0.25], ["Sb", "6g", 0.6155, 0, 0.25]], "relaxed_in": "r²SCAN+rVV10", "starting_structure": "a calculated one from the Alexandria database"}, "ground_state": {"method": "r²SCAN+rVV10", "program": "dft", "energy_above_hull_meV_per_atom": 20, "band_gap_eV": 0.0, "band_gap_with_spin_orbit_eV": 0.0, "magnetic_order": "ferromagnetic", "kind_of_order_is_decided_in_this_method": false}, "notes_on_the_results": {"notes": ["The valence and conduction bands overlap, by at least 0.32 eV.", "It isn't counted as a half-metal in HSE06: the minority spin has a gap of 0.38 eV, but the Fermi level lies at or beyond its upper edge.", "The remaining notes are on the crystal's structure and ground state.", "The magnetic order is undecided, since a rougher run with opposed spins, which are slight within the atomic spheres, ended near or below parallel spins and wasn't followed up. DFT often gives a metal weak moments that the real one lacks, so this one's may not be real."]}, "run_times": {"this_property": ["HSE06 single point with band energies (16 atoms, 36 k-points, bands at 3 k-points, spin-polarised): 69 s on 32 vCPUs (AMD EPYC)."]}}